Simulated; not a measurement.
{"formula": "LuTaO4", "space_group": "P2/c", "property": "a calculation that gave no result", "of": {"calculation": "band gap's change with temperature"}, "method": {"name": "the non-adiabatic theory of Allen, Heine and Cardona, with r²SCAN's electrons and harmonic phonons from displaced atoms in a supercell", "program": "VASP 6.6.1, and our DFT code for the ground state and the response to a field"}, "notes": ["The remaining notes are on the crystal's structure and ground state.", "In a wide-gap oxide of Ti, V, Nb, Ta, Mo or W, the gap in r²SCAN is typically 0 to 15% below the measured edge of absorption, by our tests.", "With spin–orbit coupling a gap in r²SCAN is usually too narrow, so it needn't be nearer the real one than the gap without."], "structure": {"cell": {"a": 5.054, "b": 5.428, "c": 5.232, "beta": 96.04}, "sites": [["Lu", "2e", 0, 0.2309, 0.25], ["Ta", "2f", 0.5, 0.6967, 0.25], ["O", "4g", 0.2476, 0.0833, 0.595], ["O", "4g", 0.267, 0.4326, -0.0008]], "relaxed_in": "r²SCAN", "starting_structure": "a calculated one from the Materials Project"}, "ground_state": {"method": "r²SCAN", "program": "our DFT code", "energy_above_hull_meV_per_atom": 0, "magnetic_order": "none"}, "notes_on_the_results": {"notes": ["In r²SCAN a phonon branch is imaginary or nearly so between the wave vectors that were calculated. Either the crystal is close to a distortion or the interpolation fails, and harmonic averages can't be trusted."]}, "run_times": {"this_calculation": ["Our DFT code, r²SCAN single point (12 atoms, 72 k-points): 14 s on 4 vCPUs (Intel Xeon).", "Our DFT code, r²SCAN DFPT permittivity and Born charges with their ground state (12 atoms, 72 k-points, 288-point k-mesh for the field's response in a reduced basis): 66 s on 16 vCPUs (AMD EPYC).", "The learned potential PET-MAD, relaxation, and quasi-harmonic phonons in supercells (12-atom unit cell): 3.7 min on 4 vCPUs (Intel Xeon).", "The learned potential PET-OMat, relaxation, and quasi-harmonic phonons in supercells (12-atom unit cell): 2.3 min on 4 vCPUs (AMD EPYC)."]}}